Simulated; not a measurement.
{"formula": "Cu3B7O13Br", "space_group": "F-43c", "property": "lattice thermal conductivity", "of": {"temperature_K": 600}, "method": {"name": "the phonons' Boltzmann equation with three-phonon, four-phonon and isotope scattering but none by spins, and wave-like tunnelling between branches, on forces from r²SCAN", "program": "The DFT code, phono3py 4.13 and FourPhonon 1.3, with our own scripts for the force constants", "known_error": "In our tests near 300 K, some in PBEsol, crystals that were too anharmonic for this method or had imaginary modes came out at 0.3 to 4 times the measured value."}, "notes": ["Wavevectors q are in the reciprocal axes of the conventional cell.", "The remaining notes are on the crystal's structure and ground state.", "r²SCAN can choose the wrong magnetic order, or give one to a crystal that really has none."], "caution": "Some of these results are doubtful; see the notes after them.", "values": {"conductivity_W_per_m_K": null}, "structure": {"cell": {"a": 11.952}, "sites": [["Cu", "24c", 0, 0.25, 0.25], ["B", "24d", 0.25, 0, 0], ["B", "32e", 0.081, 0.081, 0.081], ["O", "8a", 0, 0, 0], ["O", "96h", 0.0172, 0.0991, 0.1803], ["Br", "8b", 0.25, 0.25, 0.25]], "relaxed_in": "r²SCAN", "starting_structure": "a measured one from the Crystallography Open Database"}, "ground_state": {"method": "r²SCAN", "program": "dft", "energy_above_hull_meV_per_atom": 0, "magnetic_order": "antiferromagnetic"}, "notes_on_the_results": {"notes": ["The conductivity isn't settled, since at 600 K the calculated widths of its phonons are on average 14.2% of their frequencies, and we trust this perturbation theory only up to 8%. The fitted force constants give no imaginary phonon.", "The solution itself came to 2.02 W/(m K), as a mean over directions. That and the figures below may be far off, and count as no values. In our tests, crystals that were too anharmonic mostly came out at 0.4 to 0.9 times their measured conductivities, but CuI at 4 times. The force constants were fitted to the forces in 30 randomly displaced supercells, with Born charges found by perturbation theory with PBEsol+U, on the crystal as relaxed in that, with a U of 7 eV on Cu.", "The forces are those of the antiferromagnetic state that was calculated, at 0 K. Its spins then have less symmetry than the crystal, so the fit averages the force constants over their domains, and misses the harmonic forces by 0.8%. Heat that the spins carry is left out, and so is their scattering of phonons. That scattering would lower the lattice's part, above all where the spins are disordered. In our test at 300 K, MnF₂, MnO and MnTe, and NiO and Fe₂O₃ with a U, came out at 0.7 to 1.4 times their measured conductivities, but Cr₂O₃ at 3.4 times.", "The heat capacity is 3.79 MJ/(m³ K). In displacements as large as classical thermal motion's, the cubic forces are 14% of the harmonic ones. The strongest bonds set that figure, which says little of a loosely held atom. Over all the modes, most of which carry little heat, the phonons' widths are on average 14.2% of their frequencies. Four-phonon collisions make 15% of the scattering of those that carry the heat.", "Half of the heat is carried by phonons below 182 cm⁻¹, and nine tenths below 889, in a spectrum that reaches 1264. Half is carried by free paths of over 0.70 nm, in modes that hold 5.7% of the heat capacity. Half is carried by phonons that are faster than 2.4 km/s, and half by those that live longer than 0.31 ps. These medians follow whichever modes still carry the heat, so more scattering can raise them.", "By frequency, in steps of 100 cm⁻¹ from zero, the shares of the heat are 38, 16, 9, 2, 2, 5, 4, 8, 6 and 5%, with 4% above 1000. By branch, counted from the lowest at each wavevector, the first 6 carry 1, 1, 10, 9, 1 and 7%, and the other 138 together 71%.", "These are the 8 modes with the largest shares of the heat on this mesh of 125 wavevectors, each with its number of equivalent wavevectors, its frequency, speed and lifetime, and their joint share: branch 6 at q = (3/5, 1/5, 1/5), ×24, 82 cm⁻¹, 3.0 km/s, 1.6 ps, 5.1%; branch 3 at q = (2/5, 0, 0), ×6, 52 cm⁻¹, 4.4 km/s, 2.1 ps, 4.9%; branch 4 at q = (2/5, 0, 0), ×6, 52 cm⁻¹, 4.4 km/s, 2.1 ps, 4.9%; branch 8 at q = (1/5, 1/5, 1/5), ×8, 77 cm⁻¹, 6.0 km/s, 0.59 ps, 3.6%; branch 4 at q = (1/5, 1/5, 1/5), ×8, 47 cm⁻¹, 4.0 km/s, 1.3 ps, 3.6%; branch 3 at q = (1/5, 1/5, 1/5), ×8, 47 cm⁻¹, 4.0 km/s, 1.3 ps, 3.6%; branch 6 at q = (2/5, 2/5, 0), ×12, 73 cm⁻¹, 4.0 km/s, 0.56 ps, 1.7%; branch 15 at q = (2/5, 2/5, 0), ×12, 155 cm⁻¹, 5.7 km/s, 0.32 ps, 1.6%. The modes nearest Γ also stand for the longer waves that the mesh misses, so their shares, and those of the lowest frequencies, depend on the mesh.", "It would be 10% higher without four-phonon scattering, 1% higher with one isotope of each element, and the same by relaxation times. Tunnelling between modes gives 66% of it, or 1.3 W/(m K), which is left out of the shares of the heat above. Our own correction for the longest sound waves, which phono3py's mesh samples poorly, gives 3% of the conductivity. In grains of 100 nm, whose walls scatter every phonon, it is 2.00 W/(m K), or 99% as much. That includes 1.3 W/(m K) of tunnelling, which was calculated again with the walls' scattering added to the modes' widths. Of the heat in those grains, tunnelling aside, half is carried below 187 cm⁻¹ and nine tenths below 890, and the lowest three branches carry 12%. Tunnelling isn't calculated again for the mean values without four-phonon scattering and with one isotope of each element, but is held at 1.3 W/(m K).", "By the fitted force constants, the lowest optical mode at Γ is 22 cm⁻¹, with 72% of its kinetic energy on Cu and 26% on Br; and the lowest mode of the waves that double the cell, at X, is 30 cm⁻¹, moving the atoms mostly across the wavevector, with 75% of its kinetic energy on Cu and 23% on Br. Under 40 cm⁻¹ the fit can be off by tens of cm⁻¹, and can hide a weak instability. A mode can be low because its atoms are heavy, so these shares needn't show which atom is held most loosely.", "At 600 K its phonons are strongly damped. Heat then also shifts their frequencies, which is left out, and can change the value by a third or more.", "A separate calculation of its harmonic spectrum, by frozen waves, found no imaginary mode at its own wavevectors.", "The remaining notes are on the crystal's structure and ground state.", "Without a U, the gap in r²SCAN of a compound with moments on an open d shell can be several times too narrow."]}, "run_times": {"this_property": ["Drawing of randomly displaced supercells: 4 s on 4 vCPUs (AMD EPYC).", "r²SCAN single point, 34 runs (spin-polarised): from 27 s (144 atoms, 4 k-points) to 4.3 min (240 atoms, 12 k-points) on 16 vCPUs (AMD EPYC), summing to 46 min.", "PBEsol+U single point, 2 runs (48 atoms, 3×3×3 k-mesh, spin-polarised): 36 to 42 s each on 4 vCPUs (AMD EPYC).", "PBEsol+U search for the lowest filling of the orbitals (48 atoms, 2×2×2 k-mesh, spin-polarised, light settings): 52 s on 16 vCPUs (AMD EPYC).", "PBEsol+U relaxation, 2 runs (48 atoms, spin-polarised): 28 s (3×3×3 k-mesh, 6 steps) and 54 s (5×5×5 k-mesh, 2 steps) on 16 vCPUs (AMD EPYC).", "PBEsol+U single point with band energies, 2 runs (48 atoms, 5×5×5 k-mesh, spin-polarised): 57 s (bands at 25 k-points) and 75 s (bands at 43 k-points) on 16 vCPUs (AMD EPYC).", "PBEsol+U DFPT permittivity and Born charges with their ground state (48 atoms, 4×4×4 k-mesh, further k-points of its own for the field's response, spin-polarised): 2.1 min on 16 vCPUs (AMD EPYC).", "phono3py and FourPhonon, phonon Boltzmann transport with three-phonon scattering and randomly sampled four-phonon processes, after a fit of force constants to given forces (48 atoms, 125 three-phonon q-points): 6.7 min on 16 vCPUs (Intel Xeon).", "Together these used 16 vCPU-hours."]}}